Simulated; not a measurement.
{"film": "amorphous InGaZnO₄", "defect": "an oxygen vacancy", "method": "Plane-wave PAW DFT in VASP 6.6.1, with the potentials In_d, Ga_d_GW, Zn, O and H, at 450 eV, in a periodic amorphous cell of about 72 metal atoms, made self-consistent at the one k-point (¼, ¼, ¼). Each run begins with a rough one in PBEsol, which in a charged cell gives a BRMIX warning, as it starts from neutral atoms. Every run is a single point at a structure that r²SCAN relaxed in our DFT code, in a cell that a learned potential had quenched. A defect's structure is a minimum from a search about one site. It needn't be the lowest there, nor its charge the stable one. The cell has one defect for about 100 O, and a uniform background cancels any charge. Its O are matched to the perfect film's by the least movement, which also names any vacant site, and a distance from the defect is from the nearest of that site and its H. r²SCAN and LAK are meta-GGAs, and HSE06 is a screened hybrid. A shift is a core electron's binding energy, as XPS sees it, less its element's mean in the perfect cell. An initial-state shift has no hole, and is that of the depth of r²SCAN's 1s level, for the metals too. A shift with the hole comes from the cost in total energy of taking an electron from one atom's O 1s, In 3d, Ga 2p or Zn 2p shell and out of the cell, while the valence electrons relax, without spin, and the atoms and the other core electrons are held. That cost less the 1s level's depth is set against its mean over eight O, or two atoms of that metal, drawn at random from the perfect cell, and the difference is added to the initial-state shift. A defect's cell is aligned with the perfect one on the levels of the half of the atoms that lie furthest from the defect. The atoms described are any hydroxyl's O, the nearest metal to any H on metal and, where electrons are trapped, the nearby metal or pair of metals whose spheres gain most s electrons in r²SCAN. Beside an H, those must also match the metals that hold the electrons in our DFT code. If that leaves no O or no metal, the most changed one is added, which is that within 4 Å whose 1s level the defect moves most, up or down. In, Ga and Zn count as bonded to O within 2.65, 2.35 and 2.5 Å, and to H within 2.45, 2.2 and 2.25, and H to O within 1.3.", "film's_making": "The film is modelled by 8 cubic, periodic and stoichiometric cells of 168 atoms, with no surface and no hydrogen of their own. A learned potential cooled each from a melt, at 10 K/ps from 1,900 to 700 K, at no pressure. r²SCAN relaxed the cells to zero pressure, though a cube keeps a shear stress of about 1 GPa, and aged them: it put a vacancy (neutral, and +2) or a proton at each O, or a hydride beside each metal atom, relaxed, undid that and relaxed again, and kept any form that was over 0.04 eV lower with no O–O or metal–metal bond. A wider search can still find lower ones. A sputtered or ALD film isn't made so, and its structure may differ.", "known_errors": "An initial-state shift can have the wrong sign beside a defect: in our first 450 or so defects, r²SCAN's hole added 0.4 to 1.0 eV at a hydroxyl, and took 0.3 to 1.0 eV from a metal with trapped electrons, 0.2 ± 0.1 from a hydride's metal and 0.1 ± 0.2 from an O beside a vacancy. Beside a charged defect that was alone, with no free carriers, the shifts would be roughly 0.2 eV higher for each positive charge and lower for each negative one, which can be 100% of them, and that isn't added. The few drawn atoms leave the zero of the shifts with a hole unsure by about 0.04 eV, or 8% of a shift of 0.5 eV. In five defects' cells, a cutoff of 600 eV or four k-points moved r²SCAN's shifts by at most 0.01 eV, or 2% of their mean size. Between gases, such shifts were within about 5% of those of PySCF with all electrons, though each metal had only two or three gases. No larger cell was tried, and no second code has repeated a film.", "lab_check": "Against hydroxyls' measured O 1s shifts in eight crystalline hydroxides and oxyhydroxides, r²SCAN's were 14% (0.16 eV) off on average, mostly too small, which passes our bar of 25%. LAK's and HSE06's were 12% off. In amorphous InGaZnO₄, ZnGa₂O₄ and ZnAl₂O₄, seven separations of O 1s from a metal's line, less the same in that metal's own oxide, were 92% (0.23 eV) off in r²SCAN, which misses that bar, though the sources themselves scatter by 0.1 to 0.3 eV. The shifts of metal–metal bonds in GaSe and InSe had the right sign and were 33% too small, but are too few for a test. No shift at a vacancy or a hydride was checked.", "series": "XPS shifts: oxygen vacancies in amorphous InGaZnO₄", "cell": {"name": "cell 7, site 114", "atoms_with_no_defect": "In24 Ga24 Zn24 O96", "side_Å": 12.85, "film's_density_g/cm³": 5.84}, "charge": "0", "metals_about_the_vacant_site_in_the_perfect_film": "InGaZn2", "atoms_within_4_Å_of_the_defect_or_described_below,_by_their_numbers_in_this_cell,_xyz_in_Å": "the vacant site: 0.00 0.00 0.00; In 20: -0.98 1.08 -0.82; Zn 53: 0.54 1.25 1.33; Zn 55: 1.93 -0.77 -0.47; Ga 31: -2.04 -1.50 0.77; O 129: -2.67 -0.44 -0.55; O 113: 0.72 -2.05 -1.73; O 140: -1.33 -0.86 2.31; O 164: 2.62 0.45 0.93; O 98: 2.16 0.57 -2.02; O 85: -1.36 0.10 -2.76; O 163: 1.21 2.97 0.46; O 99: -1.34 -3.03 -0.05; In 21: 0.61 -0.54 -3.22; O 119: -0.15 2.59 -2.18; O 92: 0.96 0.57 3.20; O 78: -2.52 2.27 0.20; O 128: -0.77 2.38 2.51; In 0: 0.52 -1.57 3.25; In 18: 3.00 2.07 -0.40; Ga 38: -0.48 -3.51 -1.57; Zn 71: -3.90 0.89 0.14", "about_this_form": ["In r²SCAN this form's highest filled level lies 0.3 to 0.7 eV under the conduction edge. ", "The perfect film here is a lower form of the cell, to which the search for this defect led, though the drawn atoms are the first form's."], "atoms": [{"line": "O 1s of atom 113", "is": "the most changed O within 4 Å", "neighbours_(and_how_many_O_each_metal_has)": "Ga at 1.89 Å (4 O), In at 2.12 Å (6 O), Zn at 2.17 Å (4 O), In at 2.19 Å (5 O)", "from_the_defect_Å": 2.78, "in_the_perfect_film": "Ga at 1.87 Å (4 O), In at 2.09 Å (6 O), In at 2.13 Å (5 O), Zn at 2.31 Å (5 O)", "moved_from_there_Å": 0.16, "initial-state_shift_in_r²SCAN_eV": 0.81, "of_which_the_change_from_the_perfect_film_eV": 0.3, "shift_with_the_hole_eV": {"r²SCAN": 0.57, "LAK": 0.57, "HSE06": 0.61}}, {"line": "In 3d of atom 20", "is": "a metal with a share of the trapped electrons", "neighbours": "O at 2.20, 2.20, 2.21 and 2.29 Å; nearest metal Zn at 2.64 Å", "from_the_defect_Å": 1.67, "in_the_perfect_film": "O at 2.09, 2.11, 2.16, 2.23, 2.28 and 2.36 Å; nearest metal Ga at 2.97 Å", "moved_from_there_Å": 0.62, "s_electrons_gained_in_r²SCAN": 0.14, "initial-state_shift_in_r²SCAN_eV": -0.01, "of_which_the_change_from_the_perfect_film_eV": 0.05, "shift_with_the_hole_eV": {"r²SCAN": -0.67, "LAK": -0.65, "HSE06": -0.8}}, {"line": "Zn 2p of atom 53", "is": "a metal with a share of the trapped electrons", "neighbours": "O at 2.03, 2.04, 2.09 and 2.26 Å; nearest metal In at 2.64 Å", "from_the_defect_Å": 1.91, "in_the_perfect_film": "O at 2.00, 2.02, 2.03, 2.04 and 2.19 Å; nearest metal Ga at 2.83 Å", "moved_from_there_Å": 0.13, "s_electrons_gained_in_r²SCAN": 0.05, "initial-state_shift_in_r²SCAN_eV": 0.47, "of_which_the_change_from_the_perfect_film_eV": 0.67, "shift_with_the_hole_eV": {"r²SCAN": -0.19, "LAK": -0.22, "HSE06": -0.25}}], "other_atoms_within_4_Å": {"columns": "the atom (and its neighbours), its distance from the defect in Å, its initial-state shift in r²SCAN, and the change in that from the perfect film, in eV", "rows": ["Zn 55 (4 O, was 5 O) 2.13 0.72 0.43", "Ga 31 (4 O) 2.65 0.37 0.12", "O 129 (InGaZn2) 2.76 0.20 0.07", "O 140 (InGaZn) 2.80 0.23 0.23", "O 164 (In2Zn2) 2.82 0.25 0.22", "O 98 (In2GaZn2) 3.01 0.01 0.00", "O 85 (In2GaZn) 3.08 -0.26 0.06", "O 163 (In3Zn) 3.24 0.16 -0.02", "O 99 (Ga3) 3.32 0.75 -0.05", "In 21 (6 O) 3.32 -0.23 0.03", "O 119 (In2GaZn) 3.39 -0.30 -0.12", "O 92 (In2GaZn) 3.39 0.20 0.04", "O 78 (InGaZn) 3.40 -0.46 -0.18", "O 128 (Ga2Zn) 3.54 -0.44 -0.05", "In 0 (5 O) 3.65 0.07 0.08", "In 18 (6 O) 3.67 0.24 0.00", "Ga 38 (4 O) 3.87 0.79 0.06", "Zn 71 (4 O) 4.00 -0.03 0.11"]}, "initial-state_shifts_in_r²SCAN_of_the_cell's_95_O": {"mean_change_from_the_perfect_film_of_the_12_within_4_Å_eV": 0.04, "greatest_eV": {"here": 0.99, "at_the_same_sites_in_the_perfect_film": 0.96}, "number_over_+0.8_eV": {"here": 2, "at_the_same_sites_in_the_perfect_film": 1}}, "mean_seconds_for_one_hole_on_16_vCPUs,_with_the_last_two_starting_from_r²SCAN's_orbitals": {"the start in PBEsol": 254, "r²SCAN": 494, "LAK": 467, "HSE06": 2660}, "run_times": ["r²SCAN ground state, with core levels and field gradients, in VASP, 2 runs (167 to 168 atoms): 713 to 782 s each on 16 vCPUs (AMD EPYC).", "single points with a core hole in r²SCAN, then LAK, then HSE06, in VASP, 3 runs (167 atoms): 3,670 to 4,066 s each on 16 vCPUs (AMD EPYC).", "LAK ground state, with core levels and field gradients, in VASP (167 atoms): 990 s on 16 vCPUs (AMD EPYC).", "HSE06 ground state, with core levels and field gradients, in VASP (167 atoms): 1,928 s on 16 vCPUs (Intel Xeon)."]}